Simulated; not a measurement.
{"formula": "Ba3ZrOs2O9", "space_group": "P6_3/mmc", "property": "plasma frequency and Fermi velocity", "method": {"name": "r²SCAN", "program": "The DFT code and BoltzTraP2 26.3.1", "known_error": "In our tests on 28 metals, its plasma frequencies missed the measured ones by 13% in the median and were mostly too high, most of all in the magnets Fe and FeSn, at 1.7 and 2.6 times the measured."}, "notes": ["BoltzTraP2 interpolated the bands from 1152 irreducible k-points. The sums over the Fermi surface are at 300 K, without spin–orbit coupling. The plasma frequency is Drude's, unscreened. All electrons are taken to have one mean free path λ, which isn't calculated. Correlations that make electrons heavier are left out.", "These are the figures of the magnetic order that is given, and can change much with that order.", "The remaining notes are on the crystal's structure and ground state.", "Without a U, r²SCAN can turn an insulating oxide or halide with moments into a metal.", "The magnetic orders were compared without spin–orbit coupling, which is strong on Os, and can change which is lowest.", "r²SCAN can give a metal moments that are too large, or that the real one lacks, and can choose the wrong order."], "caution": "Some of these results are doubtful; see the notes after them.", "values": {"plasma_frequency_eV": 0.95, "rms_fermi_velocity_1e5_m_per_s": 0.97, "resistivity_times_mean_free_path_1e-16_ohm_m2": 63.3, "lowest_plasma_frequency_eV": 0.08, "highest_plasma_frequency_eV": 1.16, "resistivity_times_mean_free_path_along_best_axis_1e-16_ohm_m2": 42.5, "resistivity_times_mean_free_path_along_worst_axis_1e-16_ohm_m2": null}, "structure": {"cell": {"a": 5.815, "c": 14.321}, "sites": [["Ba", "2b", 0, 0, 0.25], ["Ba", "4f", "1/3", "2/3", 0.0953], ["Zr", "2a", 0, 0, 0], ["Os", "4f", "1/3", "2/3", 0.6629], ["O", "6h", 0.5073, 0.0146, 0.25], ["O", "12k", 0.1705, 0.341, 0.5834]], "relaxed_in": "r²SCAN", "starting_structure": "a guess, made by putting other elements into another crystal's structure, and relaxing or resizing it with learned potentials"}, "ground_state": {"method": "r²SCAN", "program": "dft", "energy_above_hull_meV_per_atom": 12, "magnetic_order": "antiferromagnetic", "kind_of_order_is_decided_in_this_method": false}, "notes_on_the_results": {"notes": ["The plasma frequency is 1.16 eV in the ab plane and 0.08 along c, with a root mean square of 0.95. On their own k-mesh, these sums have 0.51 states per eV and atom at the Fermi level.", "The resistivity times λ is 42.5 × 10⁻¹⁶ Ω m² in the ab plane and 3100 along c, with a harmonic mean of 63.3. A product of over 999 isn't given as a value, since it is only rough, and the k-mesh's noise can make it far too low.", "A plasma frequency under 0.2 eV may be mostly the k-mesh's noise.", "The remaining notes are on the crystal's structure and ground state.", "The magnetic order is undecided, since the lowest states are too close to rank with confidence.", "The Os ions lie on a symmetry axis and, by a rough count from the net moment, may have their d level partly filled. Uniform strains that split it led to no clearly lower state, but no run started from a Jahn–Teller distortion that alternates from ion to ion. So r²SCAN could have missed a gap that needs such a distortion, or an order of the orbitals or charges.", "Spin–orbit coupling takes the ground state's density of states at the Fermi level from 0.45 to 0.30 per eV per atom.", "By the formula's charges, its Os has four 5d electrons, and in an octahedron spin–orbit coupling usually leaves such an ion with no moment (J = 0). So the real crystal may well have no moments on Os, and no order of them. In our tests K₂OsBr₆ and Ba₂YIrO₆ kept their moments even with the coupling, though both are really non-magnetic (Warzanowski et al., doi:10.1103/PhysRevB.108.125120, 2023; and Hammerath et al., arXiv:1707.06027, 2017)."]}, "run_times": {"this_property": ["r²SCAN single point with band energies, 10 runs (30 atoms, 400 k-points, spin-polarised): from 33 s (bands at 35 k-points) to 5.2 min (bands at 320 k-points) on 16 vCPUs, summing to 29 min.", "BoltzTraP2, band interpolation and Boltzmann transport, 5 runs (30 atoms, 12 bands): from 3 s (35 irreducible k-points) to 13 s (1,152 irreducible k-points) on 4 vCPUs (AMD EPYC), summing to 31 s.", "Together these used 7.7 vCPU-hours."]}}